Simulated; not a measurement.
{"formula": "DySBr", "space_group": "Pmmn", "property": "one free layer's structure and bands, and the energy to peel it off the crystal", "method": {"name": "r²SCAN+rVV10, with HSE06 for the gap that is marked so", "program": "our DFT code", "known_error": "In our tests its exfoliation energies lay within the wide scatter of measurements for three crystals and 35% under the one measurement for a fourth, the gaps of 11 monolayers were on average a fifth narrower than tunnelling spectra give on a substrate (which itself narrows them), and the ionisation energies of three dichalcogenides were within 0.15 eV of the usual values on a substrate, so that with the narrow gaps their affinities came out 0.4 to 0.6 eV too large, while wide-gap BN's ionisation energy was 1.5 eV too small. Those tests were all without HSE06."}, "notes": ["The band edges leave out the 4f levels of Dy, which may really lie in the gap and set the ionisation energy or the affinity.", "The layer's values leave out spin–orbit coupling.", "The shortest contact between the crystal's layers is Br–Br.", "The layer was relaxed with about 14 Å of vacuum between its images, keeping its symmetry, and wasn't tested for distortions or unstable vibrations. Its cell is converged to about 0.3% by its stress, with any steps made between relaxations in fixed cells.", "The space group and the ground state are the bulk crystal's, as are the sizes of the errors in the later notes, though their warnings about the method hold for the layer too.", "The remaining notes are on the crystal's structure and ground state.", "Dy is calculated as trivalent, with its 4f electrons held in the core, so their moment and levels are left out. Its PAW file is pslibrary's, regenerated with an added f projector that was set by agreement with VASP.", "The gap in r²SCAN+rVV10 is usually too narrow, but the 4f levels that are left out, above all Pr's and Tb's, can really lie inside a wide gap, and make the real one narrower still."], "caution": "Some of these results are doubtful; see the notes after them.", "values": {"exfoliation_energy_meV_per_Å2": 13.3, "exfoliation_energy_meV_per_atom": 48, "layer_band_gap_eV": 3.32, "layer_gap_is_direct": true, "layer_valence_top_at": "Γ", "layer_conduction_bottom_at": "Γ", "layer_band_gap_hse06_eV": 3.92, "layer_ionisation_energy_eV": 7.12, "layer_electron_affinity_eV": 3.8, "layer_magnetic_order_without_4f_moments": "none", "layer_thickness_between_outermost_nuclei_Å": 6.2, "layer_strain_when_freed_percent": {"least": -0.5, "greatest": -0.4}, "layer_spacing_in_the_crystal_Å": 8.0, "shortest_contact_between_layers_Å": 3.84}, "structure": {"free_layer": {"layer_group_in_its_standard_setting": "pmmn", "cell": {"a": 4.029, "b": 5.332, "gamma": 90.0}, "columns": ["element", "x", "y", "height_Å"], "atoms": [["Dy", 0.75, 0.75, -1.148], ["Dy", 0.25, 0.25, 1.148], ["S", 0.75, 0.25, -0.699], ["S", 0.25, 0.75, 0.699], ["Br", 0.25, 0.75, -3.099], ["Br", 0.75, 0.25, 3.099]], "relaxed_in": "r²SCAN+rVV10"}, "bulk_crystal": {"origin_choice": 2, "cell": {"a": 4.049, "b": 5.351, "c": 7.995}, "sites": [["Dy", "2a", 0.25, 0.25, 0.1414], ["S", "2b", 0.25, 0.75, 0.0886], ["Br", "2b", 0.25, 0.75, 0.6163]], "relaxed_in": "r²SCAN+rVV10", "starting_structure": "a calculated one from the Materials Project"}}, "ground_state": {"method": "r²SCAN+rVV10", "program": "our DFT code", "energy_above_hull_meV_per_atom": 0, "magnetic_order_without_4f_moments": "none"}, "notes_on_the_results": {"notes": ["Where the edges lie is less sure than the gap, since other valleys may come close.", "In HSE06, by our DFT code, at the same positions and without spin–orbit coupling, the layer's gap is 3.92 eV, direct or nearly so. The crystal's gap in HSE06 is 3.75 eV."]}, "run_times": {"this_property": ["Our DFT code, r²SCAN+rVV10 single point, 5 runs (6 atoms): from 5 s (120 k-points) to 10 s (30 k-points, cell with vacuum) on 4 vCPUs (AMD EPYC), summing to 36 s.", "Our DFT code, r²SCAN+rVV10 relaxation in a fixed cell, 4 runs (6 atoms, 30 k-points, cell with vacuum, 4 steps): 11 to 13 s each on 4 vCPUs (AMD EPYC), summing to 47 s.", "Our DFT code, r²SCAN+rVV10 single point with band energies, 2 runs (6 atoms, 30 k-points, cell with vacuum): 7 s (bands at 18 k-points) and 11 s (bands at 51 k-points) on 4 vCPUs (AMD EPYC).", "Our DFT code, HSE06 single point with band energies, 2 runs (6 atoms): 20 s (32 k-points, bands at 2 k-points) and 57 s (18 k-points, bands at 4 k-points, cell with vacuum) on 16 vCPUs (AMD EPYC).", "Together these used 27 vCPU-minutes."]}}